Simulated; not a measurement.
{"formula": "WO(P2O7)", "space_group": "C2/m", "property": "vacancy", "of": {"defect": "O vacancy", "site": ["O", "4i", 0.24, 0, 0.8814], "charge": 0}, "method": {"name": "r²SCAN+rVV10 supercell, relaxed in a fixed cell", "program": "dft", "known_error": "In 25 pure metals the vacancy's energy was 0.3 eV from the measured one on average and up to 1.1 eV off, and O's in twelve oxides 0.8 eV and up to 1.9; no alloy or metallic compound was checked, and of magnetic compounds only two oxides, whose O vacancies were 0.3 and 0.9 eV too high."}, "notes": ["It is in a supercell of 132 atoms that repeats every 12.0 Å.", "In the compound the chemical potential of O is at most its element's, and wherever it is lower, the vacancy costs less by as much.", "Only the neutral defect was calculated, though in a crystal with a gap a charged one may cost less.", "An element's sites are numbered in the order in which the structure lists them.", "The values leave out spin–orbit coupling.", "The remaining notes are on the crystal's structure and ground state.", "The gap in r²SCAN+rVV10 is typically 20 to 30% too narrow, by our tests."], "values": {"formation_energy_with_its_atom_put_in_its_element_eV": 3.62, "the_same_with_no_atom_moved_eV": 3.92, "element_as": "O₂ molecules", "change_of_net_moment_muB": 0.0}, "structure": {"cell": {"a": 15.392, "b": 5.148, "c": 6.901, "beta": 102.55}, "sites": [["W", "4i", 0.0996, 0, 0.2943], ["P", "4i", 0.3365, 0, 0.9531], ["P", "4i", 0.3406, 0, 0.3866], ["O", "4i", 0.0126, 0, 0.7554], ["O", "4i", 0.2424, 0, 0.3611], ["O", "4i", 0.24, 0, 0.8814], ["O", "4i", 0.3733, 0, 0.1872], ["O", "8j", 0.112, 0.2648, 0.1089], ["O", "8j", 0.1142, 0.2621, 0.5012]], "relaxed_in": "r²SCAN+rVV10", "starting_structure": "a calculated one from the Materials Project"}, "ground_state": {"method": "r²SCAN+rVV10", "program": "dft", "energy_above_hull_meV_per_atom": 0, "magnetic_order": "none"}, "notes_on_the_results": {"notes": ["Of the sites that DFT relaxed, the cheapest is O3.", "Relaxing moves the nearest atom, P, by 0.11 Å inwards.", "The crystal's gap in r²SCAN+rVV10 is 2.53 eV, and the vacancy leaves 2.0 electrons in it, about 0.5 eV above the valence band.", "A learned potential (PET-OMat) gave DFT its first guesses, and found no other low minimum by pushing the atoms around this vacancy. Also relaxed: O2, 0.69 eV higher (its largest move is P's 0.30 Å); O1 from a pushed guess, 1.09 eV higher (its largest move is O's 1.47 Å, its shortest new contact is O–P at 1.65 Å and its highest filled level lies about 2.5 eV above the valence band); O1 from its first guess, 1.28 eV higher (its largest move is W's 0.27 Å and its highest filled level lies about 2.3 eV above the valence band). Further sites were relaxed only with that potential, which puts O6, O4 and O5 higher, though it can misrank them."]}, "run_times": {"this_property": ["The learned potential PET-OMat, relaxations of a supercell with a vacancy (131 atoms, 6 defect positions): 6.8 min on 16 vCPUs (Intel Xeon).", "r²SCAN+rVV10 relaxation in a fixed cell, 7 runs (4 k-points): from 26 s (132 atoms, 6 steps) to 4.2 min (131 atoms, spin-polarised, 10 steps) on 16 vCPUs, summing to 11 min.", "r²SCAN+rVV10 single point, 13 runs: from 6 s (22 atoms, 72 k-points) to 1.8 min (131 atoms, 4 k-points, spin-polarised) on 16 vCPUs, summing to 9.4 min.", "r²SCAN+rVV10 single point (22 atoms, 24 k-points): 11 s on 4 vCPUs (Intel Xeon).", "Together these used 7.3 vCPU-hours.", "Its runs, timed or not, include those on the perfect crystal, but not any shared ones behind its element's energy."]}}